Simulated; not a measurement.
{"formula": "CsCdAuS2", "space_group": "Cmme", "property": "an insulator's band gap by Slater's half-occupation idea, a semilocal stand-in for GW", "method": {"name": "the DFT-1/2 method, starting from the crystal as relaxed in r²SCAN+rVV10", "program": "VASP 6.6.1; Quantum ESPRESSO 7.5 for the free atoms' tabulated potentials", "run_in": "PBEsol-1/2", "in_general": "Ferreira, Marques and Teles's method (2008) adds to PBEsol the change in an atom's potential on losing half an electron, cut off to give the widest gap. It is self-consistent, without spin–orbit coupling. Against Tran and Blaha's measured gaps (2017), ours average 0.3 eV too wide for 32 semiconductors (at worst 1.0), and too narrow for five wide-gap oxides (0.5), seven wide-gap halides (1.0), and copper(I) oxide and halides (0.9). Quantum ESPRESSO's atomic code gives that change in the potential, and VASP the levels. Our own scripts trim the change, add it to the PAW data, choose the shells and radii, and find the band edges.", "caveats": ["Its base functional and its rule for d shells were kept here partly because the alternatives overshot measured gaps further, and this crystal may have been among those compared."]}, "notes": ["In plain PBEsol, the valence top's projection on the atoms' orbitals is 44% Au d and 40% S p. Half an electron was taken from each of Au 5d and S 3p."], "values": {"band_gap_in_PBEsol-1/2_in_eV": 3.22, "excess_of_the_least_direct_gap_over_the_band_gap_in_PBEsol-1/2_in_eV": 0.29}, "structure": {"cell": {"a": 6.532, "b": 13.949, "c": 6.056}, "sites": [["Cs", "4g", 0, 0.25, 0.2713], ["Cd", "4a", 0.25, 0, 0], ["Au", "4d", 0, 0, 0.5], ["S", "8m", 0, 0.1103, 0.7869]], "relaxed_in": "r²SCAN+rVV10", "starting_structure": "a measured one from the Crystallography Open Database"}, "notes_on_the_results": {"notes": ["Band gap in PBEsol-1/2, by VASP, on the structure that r²SCAN+rVV10 gave: 3.22 eV, indirect, from the zone-boundary point k = (0, 1, 0.5) to Γ. The least direct gap is 3.52 eV, at Γ. Here k is in the reciprocal axes of the conventional cell.", "The radii were scanned on a coarser k-mesh, where plain PBEsol gives a gap of 2.07 eV. With Au 5d's potential cut off at 1.51, 1.77 and 2.07 Å, the gap is 3.12, 3.23 and 3.15 eV, against 2.40 without it, so 1.79 Å was taken, at the peak of a curve through those. With S 3p's potential cut off at 1.62, 1.89 and 2.22 Å, the gap is 3.11, 3.22 and 3.12 eV, against 2.22 without it, so 1.91 Å was taken, at the peak of a curve through those.", "With the correction, the projection is 60% S p, 25% Au d and 11% Cd d at the valence top, and 23% S p, 22% S s, 22% Au d, 12% Cs s and 11% Cd s at the conduction bottom.", "Band gap in r²SCAN+rVV10 itself, by our DFT code in the ground state: 2.53 eV, indirect, from the zone-boundary point k = (0, 0, 0.5) to a point near k = (0, 0, 0.11)."]}, "run_times": {"this_calculation": ["VASP, PBEsol-1/2 ground state and band-edge search, with the coarser runs that choose the correction (10 atoms, 36 k-points): 5.0 min on 16 vCPUs (Intel Xeon)."]}}